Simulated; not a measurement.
{"film": "amorphous In–Ga–Zn oxide (In:Ga:Zn = 10:1:1)", "defect": "an oxygen vacancy", "method": "Plane-wave PAW DFT in VASP 6.6.1, with the potentials In_d, Ga_d_GW, Zn, O and H, at 450 eV, in a periodic amorphous cell of about 72 metal atoms, made self-consistent at the one k-point (¼, ¼, ¼). Each run begins with a rough one in PBEsol, which in a charged cell gives a BRMIX warning, as it starts from neutral atoms. Every run is a single point at a structure that r²SCAN relaxed in our DFT code, in a cell that a learned potential had quenched. A defect's structure is a minimum from a search about one site. It needn't be the lowest there, nor its charge the stable one. The cell has one defect for about 100 O, and a uniform background cancels any charge. Its O are matched to the perfect film's by the least movement, which also names any vacant site, and a distance from the defect is from the nearest of that site and its H. r²SCAN and LAK are meta-GGAs, and HSE06 is a screened hybrid. A shift is a core electron's binding energy, as XPS sees it, less its element's mean in the perfect cell. An initial-state shift has no hole, and is that of the depth of r²SCAN's 1s level, for the metals too. A shift with the hole comes from the cost in total energy of taking an electron from one atom's O 1s, In 3d, Ga 2p or Zn 2p shell and out of the cell, while the valence electrons relax, without spin, and the atoms and the other core electrons are held. That cost less the 1s level's depth is set against its mean over eight O, or two atoms of that metal, drawn at random from the perfect cell, and the difference is added to the initial-state shift. A defect's cell is aligned with the perfect one on the levels of the half of the atoms that lie furthest from the defect. The atoms described are any hydroxyl's O, the nearest metal to any H on metal and, where electrons are trapped, the nearby metal or pair of metals whose spheres gain most s electrons in r²SCAN. Beside an H, those must also match the metals that hold the electrons in our DFT code. If that leaves no O or no metal, the most changed one is added, which is that within 4 Å whose 1s level the defect moves most, up or down. In, Ga and Zn count as bonded to O within 2.65, 2.35 and 2.5 Å, and to H within 2.45, 2.2 and 2.25, and H to O within 1.3.", "film's_making": "The film is modelled by 7 cubic, periodic and stoichiometric cells of 177 atoms, with no surface and no hydrogen of their own. A learned potential cooled each from a melt, at 30 K/ps from 1,900 to 700 K, at no pressure. Most compositions were cooled more slowly, but those like this one then tend to crystallise. 1 more of this film's cells was dropped for beginning to crystallise. r²SCAN relaxed the cells to zero pressure, though a cube keeps a shear stress of about 1 GPa, and aged them: it put a vacancy (neutral, and +2) or a proton at each O, or a hydride beside each metal atom, relaxed, undid that and relaxed again, and kept any form that was over 0.04 eV lower with no O–O or metal–metal bond. A wider search can still find lower ones. A sputtered or ALD film isn't made so, and its structure may differ.", "known_errors": "An initial-state shift can have the wrong sign beside a defect: in our first 450 or so defects, r²SCAN's hole added 0.4 to 1.0 eV at a hydroxyl, and took 0.3 to 1.0 eV from a metal with trapped electrons, 0.2 ± 0.1 from a hydride's metal and 0.1 ± 0.2 from an O beside a vacancy. Beside a charged defect that was alone, with no free carriers, the shifts would be roughly 0.2 eV higher for each positive charge and lower for each negative one, which can be 100% of them, and that isn't added. The few drawn atoms leave the zero of the shifts with a hole unsure by about 0.04 eV, or 8% of a shift of 0.5 eV. In five defects' cells, a cutoff of 600 eV or four k-points moved r²SCAN's shifts by at most 0.01 eV, or 2% of their mean size. Between gases, such shifts were within about 5% of those of PySCF with all electrons, though each metal had only two or three gases. No larger cell was tried, and no second code has repeated a film.", "lab_check": "Against hydroxyls' measured O 1s shifts in eight crystalline hydroxides and oxyhydroxides, r²SCAN's were 14% (0.16 eV) off on average, mostly too small, which passes our bar of 25%. LAK's and HSE06's were 12% off. In amorphous InGaZnO₄, ZnGa₂O₄ and ZnAl₂O₄, seven separations of O 1s from a metal's line, less the same in that metal's own oxide, were 92% (0.23 eV) off in r²SCAN, which misses that bar, though the sources themselves scatter by 0.1 to 0.3 eV. The shifts of metal–metal bonds in GaSe and InSe had the right sign and were 33% too small, but are too few for a test. No shift at a vacancy or a hydride was checked.", "series": "XPS shifts: oxygen vacancies in amorphous In–Ga–Zn oxide (In:Ga:Zn = 10:1:1)", "cell": {"name": "cell 6, site 79", "atoms_with_no_defect": "In60 Ga6 Zn6 O105", "side_Å": 13.31, "film's_density_g/cm³": 6.57}, "charge": "0", "metals_about_the_vacant_site_in_the_perfect_film": "In4", "atoms_within_4_Å_of_the_defect_or_described_below,_by_their_numbers_in_this_cell,_xyz_in_Å": "the vacant site: 0.00 0.00 0.00; In 1: -0.51 -0.83 -1.54; In 26: 1.96 0.44 0.05; O 143: -0.69 1.60 1.68; In 21: -1.01 2.19 -0.28; In 46: -0.44 -0.33 2.64; O 173: 1.64 -0.37 2.18; O 112: 1.09 2.46 -0.78; O 155: -2.50 -1.40 -0.86; O 125: 2.50 -2.03 -0.47; O 95: -1.41 1.89 -2.37; O 93: -0.01 -3.43 0.31; O 167: -2.62 -0.45 2.22; O 89: 2.76 2.06 1.28; O 172: -0.51 -2.88 -2.24; O 86: -0.63 -0.62 -3.72; O 136: 3.63 0.20 -1.25; O 154: 1.67 1.08 -3.39; In 47: -3.89 -0.41 0.52; O 166: -3.65 1.51 -0.16", "about_this_form": ["In r²SCAN this form's highest filled level lies 0.3 to 0.7 eV under the conduction edge. ", "The perfect film here is a lower form of the cell, to which the search for this defect led, though the drawn atoms are the first form's."], "atoms": [{"line": "O 1s of atom 143", "is": "the most changed O within 4 Å", "neighbours_(and_how_many_O_each_metal_has)": "In at 2.07 Å (4 O), In at 2.14 Å (5 O), In at 2.17 Å (5 O)", "from_the_defect_Å": 2.42, "in_the_perfect_film": "In at 2.07 Å (5 O), In at 2.07 Å (5 O), In at 2.15 Å (6 O)", "moved_from_there_Å": 0.28, "initial-state_shift_in_r²SCAN_eV": 0.28, "of_which_the_change_from_the_perfect_film_eV": 0.39, "shift_with_the_hole_eV": {"r²SCAN": 0.08, "LAK": 0.07, "HSE06": 0.08}}, {"line": "In 3d of atom 1", "is": "a metal with a share of the trapped electrons", "neighbours": "O at 2.16, 2.18 and 2.19 Å; nearest metal In at 3.20 Å", "from_the_defect_Å": 1.82, "in_the_perfect_film": "O at 2.09, 2.11, 2.14, 2.15 and 2.29 Å; nearest metal In at 3.25 Å", "moved_from_there_Å": 0.43, "s_electrons_gained_in_r²SCAN": 0.17, "initial-state_shift_in_r²SCAN_eV": 0.42, "of_which_the_change_from_the_perfect_film_eV": 0.26, "shift_with_the_hole_eV": {"r²SCAN": -0.28, "LAK": -0.28, "HSE06": -0.31}}, {"line": "In 3d of atom 26", "is": "a metal with a share of the trapped electrons", "neighbours": "O at 2.13, 2.19, 2.30, 2.35 and 2.58 Å; nearest metal In at 3.20 Å", "from_the_defect_Å": 2.01, "in_the_perfect_film": "O at 2.11, 2.15, 2.19, 2.25, 2.37 and 2.49 Å; nearest metal Ga at 3.28 Å", "moved_from_there_Å": 0.18, "s_electrons_gained_in_r²SCAN": 0.05, "initial-state_shift_in_r²SCAN_eV": 0.61, "of_which_the_change_from_the_perfect_film_eV": 0.37, "shift_with_the_hole_eV": {"r²SCAN": 0.07, "LAK": 0.06, "HSE06": 0.05}}], "other_atoms_within_4_Å": {"columns": "the atom (and its neighbours), its distance from the defect in Å, its initial-state shift in r²SCAN, and the change in that from the perfect film, in eV", "rows": ["In 21 (4 O, was 5 O) 2.43 0.51 0.51", "In 46 (5 O, was 6 O) 2.69 0.70 0.18", "O 173 (In4) 2.75 0.29 0.11", "O 112 (In4) 2.80 0.06 0.15", "O 155 (In4) 2.99 0.11 0.06", "O 125 (In3Ga) 3.26 -0.20 -0.03", "O 95 (In2Zn2, was In3Zn) 3.34 0.09 -0.02", "O 93 (In3) 3.44 -0.45 0.11", "O 167 (In3Zn) 3.46 0.64 0.12", "O 89 (In3) 3.67 -0.41 -0.01", "O 172 (In4) 3.68 -0.56 -0.03", "O 86 (In4) 3.82 0.13 -0.21", "O 136 (In2Ga) 3.85 -0.20 -0.07", "O 154 (In3) 3.93 -0.40 -0.20", "In 47 (5 O) 3.94 0.36 0.17", "O 166 (In2Zn) 3.95 0.23 0.29"]}, "initial-state_shifts_in_r²SCAN_of_the_cell's_104_O": {"mean_change_from_the_perfect_film_of_the_14_within_4_Å_eV": 0.05, "greatest_eV": {"here": 0.85, "at_the_same_sites_in_the_perfect_film": 0.97}, "number_over_+0.8_eV": {"here": 1, "at_the_same_sites_in_the_perfect_film": 1}}, "mean_seconds_for_one_hole_on_16_vCPUs,_with_the_last_two_starting_from_r²SCAN's_orbitals": {"the start in PBEsol": 216, "r²SCAN": 361, "LAK": 503, "HSE06": 2328}, "run_times": ["r²SCAN ground state, with core levels and field gradients, in VASP, 2 runs (176 to 177 atoms): 452 to 460 s each on 16 vCPUs (AMD EPYC).", "single points with a core hole in r²SCAN, then LAK, then HSE06, in VASP, 3 runs (176 atoms): 2,991 to 3,911 s each on 16 vCPUs (AMD EPYC, Intel Xeon).", "LAK ground state, with core levels and field gradients, in VASP (176 atoms): 1,058 s on 16 vCPUs (AMD EPYC).", "HSE06 ground state, with core levels and field gradients, in VASP (176 atoms): 2,495 s on 16 vCPUs (AMD EPYC)."]}